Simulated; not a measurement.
{"formula": "Hf15SiO32", "space_group": "P1", "property": "band gap under pressure", "method": {"name": "r²SCAN, from cells of slightly less and more volume with the shape and atoms relaxed, at 0 K", "program": "dft", "known_error": "In our tests of r²SCAN on nine mostly stiff crystals without moments, the gap's dE/d ln V was on average 1.0 eV from the measured one and its dE/dP 7 meV per GPa, though a soft crystal's error per GPa can be many times that."}, "notes": ["The slopes leave out spin–orbit coupling, which can change them.", "The remaining notes are on the crystal's structure and ground state.", "The gap in r²SCAN is typically 20 to 30% too narrow, by our tests."], "values": {"gap_slope_with_pressure_meV_per_GPa": null, "gap_slope_with_log_volume_eV": null, "least_direct_gap_slope_with_log_volume_eV": null, "hydrostatic_bulk_modulus_GPa": null}, "structure": {"cell": {"a": 7.356, "b": 7.421, "c": 10.188, "alpha": 84.07, "beta": 82.78, "gamma": 87.62}, "sites": [["Hf", "1a", 0, 0, 0], ["Hf", "1a", -0.0006, 0.0098, 0.5007], ["Hf", "1a", 0.1646, 0.2599, 0.2255], ["Hf", "1a", 0.2062, 0.7185, 0.2236], ["Hf", "1a", 0.2141, 0.7154, 0.7201], ["Hf", "1a", 0.4454, 0.0586, 0.5087], ["Hf", "1a", 0.4576, 0.0509, 0.9974], ["Hf", "1a", 0.4913, 0.5154, 0.4988], ["Hf", "1a", 0.5007, 0.5086, 0.0012], ["Hf", "1a", 0.6674, 0.7605, 0.7286], ["Hf", "1a", 0.6682, 0.7609, 0.2277], ["Hf", "1a", 0.7041, 0.2176, 0.229], ["Hf", "1a", 0.7268, 0.2248, 0.7305], ["Hf", "1a", 0.962, 0.5488, 0.5027], ["Hf", "1a", 0.962, 0.5395, 0.9955], ["Si", "1a", 0.1577, 0.2461, 0.7464], ["O", "1a", 0.0075, 0.2843, 0.609], ["O", "1a", 0.049, 0.8039, 0.3862], ["O", "1a", 0.0609, 0.7846, 0.8911], ["O", "1a", 0.1051, 0.4745, 0.3293], ["O", "1a", 0.1157, 0.4488, 0.814], ["O", "1a", 0.1955, 0.9807, 0.6357], ["O", "1a", 0.1987, 0.9925, 0.1304], ["O", "1a", 0.2229, 0.5163, 0.084], ["O", "1a", 0.2234, 0.5736, 0.5607], ["O", "1a", 0.2428, 0.1093, 0.3911], ["O", "1a", 0.2459, 0.1166, 0.8811], ["O", "1a", 0.3737, 0.2655, 0.6462], ["O", "1a", 0.4224, 0.6547, 0.3251], ["O", "1a", 0.4227, 0.6527, 0.8322], ["O", "1a", 0.4414, 0.2481, 0.1382], ["O", "1a", 0.4709, 0.7755, 0.0837], ["O", "1a", 0.4828, 0.7824, 0.5898], ["O", "1a", 0.5519, 0.2968, 0.3998], ["O", "1a", 0.5676, 0.2931, 0.8959], ["O", "1a", 0.6005, 0.975, 0.3344], ["O", "1a", 0.6185, 0.974, 0.8332], ["O", "1a", 0.6974, 0.4808, 0.6335], ["O", "1a", 0.7011, 0.4907, 0.1359], ["O", "1a", 0.7207, 0.0497, 0.5872], ["O", "1a", 0.7249, 0.0194, 0.0874], ["O", "1a", 0.7443, 0.613, 0.3932], ["O", "1a", 0.7503, 0.6016, 0.889], ["O", "1a", 0.9171, 0.167, 0.3364], ["O", "1a", 0.9313, 0.7555, 0.635], ["O", "1a", 0.9439, 0.152, 0.8278], ["O", "1a", 0.943, 0.7442, 0.133], ["O", "1a", 0.9701, 0.2688, 0.086]], "relaxed_in": "r²SCAN", "starting_structure": "a calculated one from the Open Quantum Materials Database"}, "ground_state": {"method": "r²SCAN", "program": "dft", "energy_above_hull_meV_per_atom": 52, "band_gap_eV": 4.7, "band_gap_with_spin_orbit_eV": 4.69, "magnetic_order": "none"}, "notes_on_the_results": {"notes": ["Under pressure the structure rearranges, with atoms moving by up to 0.16 Å, so the numbers that follow may be far off, and don't count as results. With 2% less and more volume (steps of 0.02 in ln V), and the shape and atoms relaxed, the pressure changes by +3.94 and −3.78 GPa, which is a bulk modulus of 193 GPa. Each 1% of volume changes a by 0.21%, b by 0.47% and c by 0.36%, and the angles too. The r²SCAN gap changes by −30 meV when squeezed and by +5 meV when stretched. Those make no single slope. The squeezed side alone gives a dE/d ln V of 1.52 eV and the stretched side 0.27, and neither counts as a result. The least direct gap is given no slope, since the cell folds the bands of a smaller one."]}, "run_times": {"this_property": ["r²SCAN relaxation in a fixed cell, 11 runs (48 atoms, 72 k-points): from 3.0 min (4 steps) to 12 min (6 steps) on 16 vCPUs (Intel Xeon), summing to 69 min.", "r²SCAN single point with band energies, 3 runs (48 atoms, 18 k-points): from 90 s (bands at 36 k-points) to 1.9 min (bands at 49 k-points) on 16 vCPUs (Intel Xeon), summing to 5.0 min.", "Together these used 20 vCPU-hours."]}}